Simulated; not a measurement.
{"material": "amorphous Ge₇Te₈₇Se₆", "family": "infrared chalcogenide glasses", "design": {"base": "Te", "second": "Se", "second_percent": 6, "third": "Ge", "third_percent": 7, "fourth": null, "fourth_percent": 0}, "nominal_atomic_percent": {"Ge": 7.0, "Se": 6.0, "Te": 87.0}, "method": "A learned potential (a NEP) made 4 melts of about 100 atoms at 1400 K. The DFT code then cooled them on r²SCAN+rVV10's own forces, from 1200 to 300 K at 14 K/ps under 0.3 GPa, at Γ, with large-core PAW datasets, a cutoff of 300 eV, a smearing of 0.15 eV, steps of 10 fs and a loose convergence of the electrons. It then relaxed the atoms and the volume at 0 K, with its usual datasets. The load was chosen to bring six trial glasses near their measured densities when a learned potential cooled them. So fast a quench leaves more disorder than a real glass has, and the composition may really crystallise or unmix. The DFT code calculated the cells in r²SCAN+rVV10 at Γ, without spin. A cell counts as relaxed if no force is over 0.15 eV/Å. A learned potential proposes how the ions follow a strain or a field, and directions in which it slides are pinned. That can leave one cell's modulus a fifth too high. The moduli are Voigt's averages, an upper bound. Neighbours are counted within 0.4 Å of the sum of their covalent radii but not across four-membered rings, and their means are over the atoms. The mean bond length averages each kind of bond's median. The formation energy is from the elements' crystals, in the same build and at the same cutoff but on their own k-meshes, with no correction. The electrons' responses are plain r²SCAN's. ε∞ and the Born charges are by perturbation theory, on a shifted 2×2×2 mesh. The spectrum is the DFT code's, of independent electrons on a 2×2×2 mesh, with the empty bands raised by HSE06's shift. Tauc's line is fitted where α is 100,000 to 400,000 per cm. The index is at 1550 nm, from that spectrum alone. The index leaves out the defects' absorption, below the Tauc gap or under 0.25 eV in r²SCAN. From that cut up to the foot of the range of Tauc's fit, or to 0.2 eV above the cut if that is higher, ε₂ is capped by a curve of Tauc's form, (1 − cut/E)², which is scaled to meet the spectrum there, so that ε₂ falls to zero with no step. That shape is a choice. The index's standard error holds the cut and the cap still. A nearly gapless cell's index can be a fifth from the others'. The gap between a cell's HSE06 levels is left out where its gap at Γ in r²SCAN+rVV10 is under 0.25 eV, as such a cell may have a lower state with spin. In plain r²SCAN the mean gap of the cells whose HSE06 gaps are given is 0.55 eV at Γ, but 0.27 eV on the spectrum's mesh, so a gap at Γ can overstate a cell's band gap.", "check_against_measurements": "None of these values has been checked against measurements.", "density_g_per_cm3": {"mean": 5.536, "standard_error": 0.029, "cells": 4}, "youngs_modulus_gpa": null, "refractive_index": {"mean": 4.53, "standard_error": 0.103, "cells": 4}, "tauc_gap_ev": {"mean": 0.667, "standard_error": 0.069, "cells": 4}, "mean_coordination": {"mean": 2.245, "standard_error": 0.024, "cells": 4}, "mean_bond_length_angstrom": {"mean": 2.748, "standard_error": 0.002, "cells": 4}, "formation_energy_ev_per_atom": {"mean": 0.09, "standard_error": 0.003, "cells": 4}, "reuss_lower_bound_on_youngs_modulus_gpa": null, "neighbours": {"Ge": {"Ge": {"number": 0.143, "median_distance_angstrom": 2.491}, "Se": {"number": 0.714, "median_distance_angstrom": 2.405}, "Te": {"number": 2.929, "median_distance_angstrom": 2.637}}, "Se": {"Ge": {"number": 0.833, "median_distance_angstrom": 2.405}, "Te": {"number": 1.125, "median_distance_angstrom": 2.606}}, "Te": {"Ge": {"number": 0.236, "median_distance_angstrom": 2.637}, "Se": {"number": 0.078, "median_distance_angstrom": 2.606}, "Te": {"number": 1.828, "median_distance_angstrom": 2.812}}}, "spectrum": {"note": "Near and below the gap it includes the defect states that so fast a quench leaves. There one cell's transition can dominate, and so coarse a mesh can exaggerate it.", "photon_energy_ev": [0.2, 0.7, 1.2, 1.7, 2.2, 2.7, 3.2, 3.7], "epsilon_2": [0.0, 6.793, 8.516, 15.724, 18.832, 18.417, 15.027, 11.026]}, "each_cells_hse06_gap_between_levels_at_gamma_ev": [0.471, 0.965, 0.946, null], "hse06_shift_of_the_spectrum_ev": 0.305, "each_cells_refractive_index": [4.534, 4.243, 4.59, 4.742], "notes_on_the_results": {"why_null": "Values of youngs_modulus_gpa and reuss_lower_bound_on_youngs_modulus_gpa that aren't known to be sound are left out.", "remarks": ["Cell 1 gave no response to a field. Its gap in r²SCAN is under 0.25 eV, at Γ or on a 2×2×2 mesh, which is too narrow for a response to a field.", "Cell 3 gave no response to a field. Its gap in r²SCAN is under 0.25 eV, at Γ or on a 2×2×2 mesh, which is too narrow for a response to a field.", "Cell 4 gave no response to a field. Its gap in r²SCAN is under 0.25 eV, at Γ or on a 2×2×2 mesh, which is too narrow for a response to a field.", "HSE06's highest filled and lowest empty levels at Γ may be a defect's.", "HSE06's shift is how much further apart it puts the six levels on each side of the gap, on average, than r²SCAN does.", "Tauc's line is fitted to the cells' mean r²SCAN spectrum of independent electrons, raised by HSE06's shift, where α is 100,000 to 400,000 cm⁻¹.", "The cells that have a spectrum have a mean density of 5.536 g/cm³.", "These cells' mean spectrum absorbs at the index's wavelength (α is about 40,000 cm⁻¹, before any cap), so that figure is the real part.", "The index depends on the place and the shape of its cut. With a linear ramp from 0.2 eV below the cut to 0.2 eV above it, in place of the cap, it would be 4.488."]}, "run_times": ["melt and quench on a learned NEP in LAMMPS, and an anneal on PET-MAD-S 1.6, of which only 4 hot melts are used here, 6 runs (100 atoms): 640 to 907 s each on 4 vCPUs (AMD EPYC, Intel Xeon).", "r²SCAN+rVV10 dynamics in the DFT code, for one of a quench's four stages, 16 runs (100 atoms): 199 to 378 s each on one H100.", "r²SCAN+rVV10 relaxation, 4 runs (100 atoms): 127 to 364 s each on 8 vCPUs (AMD EPYC).", "r²SCAN optical spectrum and HSE06 levels in the DFT code, 4 runs (100 atoms): 132 to 204 s each on 16 vCPUs (AMD EPYC).", "r²SCAN+rVV10 elastic constants in the DFT code, with the ions' moves proposed by the learned potential PET-MAD-S 1.6, 4 runs (100 atoms): 352 to 829 s each on 16 vCPUs (AMD EPYC, Intel Xeon).", "r²SCAN response to a field in the DFT code (100 atoms): 29 s on one H100.", "r²SCAN+rVV10 force constants in the DFT code, along moves proposed by the learned potential PET-MAD-S 1.6 (100 atoms): 158 s on 16 vCPUs (AMD EPYC)."]}